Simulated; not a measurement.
{"formula": "FrAs4O6Br", "space_group": "P6/mmm", "property": "spin–orbit splittings at the band edges", "method": {"name": "r²SCAN with spin–orbit coupling", "program": "our DFT code", "known_error": "In our tests on 11 semiconductors with no atom heavier than tellurium, r²SCAN's split-off energies were typically 5% under the measured ones (in Carrier and Wei, arXiv:cond-mat/0403409), while its gaps are usually too narrow, and its spin splittings have had only one test against measurement (Sakano et al., arXiv:1205.3005)."}, "notes": ["The bands, and so the gap, were made self-consistent with spin–orbit coupling, with no atom moved.", "The crystal has an inversion, which with time reversal keeps every level twofold, so no band's spins are split.", "The remaining notes are on the crystal's structure and ground state.", "Nearly all the compounds of Fr from which the hull is built are copies of like elements' compounds, so a missing competing phase is likelier than usual.", "The gap in r²SCAN+rVV10 is typically 20 to 30% too narrow, by our tests."], "structure": {"cell": {"a": 5.276, "c": 9.683}, "sites": [["Fr", "1a", 0, 0, 0], ["As", "4h", "1/3", "2/3", 0.3097], ["O", "6i", 0.5, 0, 0.2093], ["Br", "1b", 0, 0, 0.5]], "relaxed_in": "r²SCAN+rVV10", "starting_structure": "a guess, made by putting other elements into another crystal's structure, with its cell estimated from like compounds, by learned potentials and a fit to DFT's volumes"}, "values": {"r²SCAN_gap_without_the_coupling_eV": 3.56, "r²SCAN_gap_with_the_coupling_eV": 3.54, "valence_top_at": "M", "conduction_bottom_at": "Γ", "valence_spin_splitting_meV": 0, "valence_spin_splitting_coefficient_α_eV_Å": 0, "conduction_spin_splitting_meV": 0, "conduction_spin_splitting_coefficient_α_eV_Å": 0}, "ground_state": {"method": "r²SCAN+rVV10", "program": "our DFT code", "energy_above_hull_meV_per_atom": 0, "magnetic_order": "none"}, "repeats": [{"of": "a study of the band edges with spin–orbit coupling", "report": ["VASP calculated the crystal again in r²SCAN with spin–orbit coupling, self-consistently and with no atom moved. VASP's levels were taken at the k-points of our DFT code's edges. The bands without the coupling are our DFT code's.", "Band gap with the coupling: 3.48 eV, indirect, from M to Γ.", "Without the coupling, the conduction edge at Γ has three levels within 196 meV. With it, the second pair of levels there lies 215 meV higher than the first, and the third 296 meV higher. That fits one threefold level which the crystal field has split, with a split-off energy of 178 meV, though the levels' orbitals weren't examined.", "Without the coupling, the valence edge isn't a threefold level that lies clear of the other bands, so it gets no split-off energy.", "The crystal has an inversion, which with time reversal keeps every level twofold, so no band's spins are split."]}], "notes_on_the_results": {"notes": ["Without the coupling, the conduction edge at Γ has three levels within 196 meV. With it, the second pair of levels there lies 159 meV higher than the first, and the third 240 meV higher. The closest fit to one threefold level has a split-off energy of 106 meV. That doesn't count as a value, since the fit misses one of the levels by 18 meV.", "Without the coupling, the valence edge isn't a threefold level that lies clear of the other bands, so it gets no split-off energy."]}, "run_times": {"this_property": ["Our DFT code, r²SCAN single point, 2 runs (12 atoms): 16 s (75 k-points) and 30 s (196 k-points) on 4 vCPUs (Intel Xeon).", "Our DFT code, r²SCAN single point with band energies, 2 runs (12 atoms, 75 k-points): 14 s (bands at 8 k-points) and 27 s (bands at 49 k-points) on 4 vCPUs (Intel Xeon).", "Our DFT code, r²SCAN+SOC single point with band energies (12 atoms, 75 k-points, with a search for the band edges over many further k-points): 1.7 min on 16 vCPUs (Intel Xeon).", "Together these used 33 vCPU-minutes."]}}